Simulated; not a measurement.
{"formula": "Zr2VSi2", "space_group": "P4/mbm", "property": "magnetic ordering temperature, exchange couplings and magnons", "method": {"name": "r²SCAN linear response, with a classical Monte Carlo", "program": "The DFT code and UppASD 6.0.2"}, "notes": ["The spins are turned slightly, with all the electrons free to relax, and the energy is mapped on E = −Σ J e·e over pairs of unit vectors, so a positive J favours parallel spins.", "The model leaves out anisotropy, which can hold a collinear order against a small gain.", "The Curie–Weiss temperature is much rougher than an ordering temperature, and can have the wrong sign where couplings compete.", "A coupling's neighbours are the number of such pairs that an atom of its first site has, on average.", "The remaining notes are on the crystal's structure and ground state.", "r²SCAN can give a metal moments that are too large, or that the real one lacks, and can choose the wrong order."], "caution": "Some of these results are doubtful; see the notes after them.", "structure": {"cell": {"a": 6.696, "c": 3.817}, "sites": [["Zr", "4g", 0.1742, 0.6742, 0], ["V", "2b", 0, 0, 0.5], ["Si", "4h", 0.372, 0.872, 0.5]], "relaxed_in": "r²SCAN", "starting_structure": "a calculated one from the Alexandria database"}, "values": {"neel_temperature_K": null, "mean_field_temperature_K": null, "curie_weiss_temperature_K": -189, "model_keeps_the_order": false, "magnon_bandwidth_meV": null, "mean_spins_with_what_they_induce_μB": {"V": 1.14}, "chief_couplings": [{"pair": "V–V", "distance_Å": 3.82, "neighbours": 2, "spins": "opposed", "J_meV": -8.7}, {"pair": "V–V", "distance_Å": 4.74, "neighbours": 4, "spins": "half opposed", "J_meV": -3.5}, {"pair": "V–V", "distance_Å": 6.08, "neighbours": 4, "spins": "parallel", "J_meV": 6.8}, {"pair": "V–V", "distance_Å": 6.08, "neighbours": 4, "spins": "opposed", "J_meV": 3.1}, {"pair": "V–V", "distance_Å": 6.7, "neighbours": 4, "spins": "opposed", "J_meV": -6.1}, {"pair": "V–V", "distance_Å": 7.63, "neighbours": 2, "spins": "parallel", "J_meV": 1.9}, {"pair": "V–V", "distance_Å": 8.98, "neighbours": 4, "spins": "parallel", "J_meV": -1.9}, {"pair": "V–V", "distance_Å": 8.98, "neighbours": 4, "spins": "opposed", "J_meV": -1.0}, {"pair": "V–V", "distance_Å": 9.47, "neighbours": 2, "spins": "parallel", "J_meV": -3.8}, {"pair": "V–V", "distance_Å": 9.47, "neighbours": 2, "spins": "parallel", "J_meV": -1.6}]}, "ground_state": {"method": "r²SCAN", "program": "dft", "energy_above_hull_meV_per_atom": 57, "magnetic_order": "antiferromagnetic"}, "notes_on_the_results": {"notes": ["In this calculation it is a metal.", "All of one atom's couplings add up to: V +57.3 meV. In such a sum each counts as positive where it favours this order. The model fades them out between 12 and 24 Å, and each sum is of the faded ones, though the chief couplings are given whole. Couplings that aren't listed change these sums markedly. Pairs that the crystal's symmetry relates have different couplings in this order, which no Heisenberg model on a rigid lattice would give. The couplings are therefore averaged, and then add up to: V +42.7 meV. In the model, parallel spins lie 46 meV per spin above this order, with the structure held.", "Cooled in UppASD, the model ends in a spiral or canted state, 6.3 meV per spin below this order. That gain is 22.7% of the cooled state's energy. In that state the V–V pairs at 6.08 Å that are opposed in this order have a mean cosine of +0.22, and the V–V pairs at 6.70 Å that are opposed in this order have a mean cosine of +0.22. That is for the averaged couplings. With those that were calculated, a small turn lowers this order's energy markedly, so a canted state or another order may lie lower.", "In a classical Monte Carlo (UppASD) the cooled state orders at 132 K, against 212 K in mean field. Since that state isn't the collinear order that was calculated, neither of its temperatures is given as a value. Couplings from small turns may not hold so far from the calculated order, so they suggest only that turning some spins would lower it. Moments this small change their size as they turn, which the model leaves out, so the temperatures may be wrong by a factor of two or more.", "The response is on a k-mesh of 343 points, with a smearing of 0.1 eV.", "A metal's distant couplings converge slowly. In our test on 142 metals of up to 16 atoms, by the force theorem, a k-mesh 1.5 times as fine, with the couplings faded out by 36 Å, changed the mean-field temperature by a median 1%. It changed those stiffnesses and magnon speeds that we would give as values by a median 3%, and one in ten by over 14%, and it reversed the order's stability against small turns in 9 of the metals."]}, "run_times": {"this_property": ["r²SCAN single point (20 atoms, 45 k-points, spin-polarised, light settings): 29 s on 4 vCPUs (Intel Xeon).", "r²SCAN single point with exchange couplings (20 atoms, 7×7×7 k-mesh, spin-polarised): 20 min on 16 vCPUs (Intel Xeon).", "UppASD, classical Heisenberg Monte Carlo temperature scan with the model's ground state (4 spins and 1,336 couplings per cell, supercells of some thousands of spins): 3.7 min on 2 vCPUs (AMD EPYC).", "Together these used 5.5 vCPU-hours."]}}